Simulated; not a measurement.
{"formula": "AgAsSe2", "space_group": "R-3m", "property": "the band gap in LAK, TASK, mTASK or HLE17, semilocal stand-ins for a hybrid", "method": {"name": "a meta-GGA made for gaps, starting from the crystal as relaxed in r²SCAN", "program": "VASP 6.6.1", "settings": {"functional": "HLE17"}, "run_in": "HLE17", "in_general": "Each meta-GGA is self-consistent on the ground state's structure and magnetic order, without spin–orbit coupling. Against measured gaps, our mean signed errors for s–p semiconductors and for insulators over 4.5 eV were: TASK +0.1 and −0.5 eV, mTASK +0.4 and +0.5, LAK −0.2 and −2.4, HLE17 −0.3 and −1.7, and r²SCAN −0.6 and −2.5. All were low for oxides with empty d shells, and TASK averaged −0.7 in oxides and fluorides. VASP gives the levels, and our own scripts find the band edges. Any check in GPAW calls Libxc through a wrapper of our own for LAK and HLE17, and makes some of its PAW files afresh.", "caveats": ["HLE17's authors scaled its exchange and correlation empirically, partly to match semiconductors' measured band gaps, and this crystal may have been among those used."]}, "structure": {"cell": {"a": 3.892, "c": 19.619}, "sites": [["Ag", "3a", 0, 0, 0], ["As", "3b", 0, 0, 0.5], ["Se", "6c", 0, 0, 0.2454]], "relaxed_in": "r²SCAN", "starting_structure": "a measured one from the Crystallography Open Database"}, "values": {"band_gap_in_HLE17_in_eV": 0.34, "excess_of_the_least_direct_gap_over_the_band_gap_in_HLE17_in_eV": 0.78}, "notes_on_the_results": {"notes": ["Band gap in HLE17, by VASP, on the structure that r²SCAN gave: 0.34 eV, indirect, from a point near k = (0.21, 0.21, 0) to the zone-boundary point k = (0, 0, 1.5). The least direct gap is 1.12 eV, at a point near k = (0, 0.19, 0.24). Here k is in the reciprocal axes of the conventional cell.", "Band gap in r²SCAN itself, by our DFT code in the ground state: 0.11 eV, indirect, from a point near k = (0.21, 0.21, 0) to a point near k = (0, 0.18, 0.35)."]}, "run_times": {"this_calculation": ["VASP, HLE17 ground state and band-edge search (4 atoms, 256 k-points): 78 s on 16 vCPUs (Intel Xeon)."]}}